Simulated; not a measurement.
{"what": "Modifying a surface, as before an etch: added HF, on bare MgO(100)", "coverage": "1 HF molecule in the cell, which is 0.7 per nm², or 1/16 for each (1×1) cell of the unreconstructed face", "series": "The coverage changes, through 1, 4, 8, 12, 16 and 24 in the cell.", "method": "Plane-wave PAW DFT in our DFT code, with a smooth cutoff centred on 570 eV, a Γ-centred 2×2 mesh, a dipole correction, and Gaussian smearing of 0.02 eV, extrapolated to zero. Slabs and gases were relaxed in r²SCAN+rVV10. RPBE, rev-vdW-DF2 and HSE06 are single points on the r²SCAN+rVV10 structures and lattice, and of those only rev-vdW-DF2 has dispersion. The cell keeps the untreated lattice, so a modified layer can be strained. Energies have no zero-point, thermal or spin–orbit terms, and none is a barrier. Each slab's energy had a search for lower electronic states, spin-polarised ones included (a lighter one in HSE06). Each gas is the lowest of a few shapes, in each functional's own lowest spin, which needn't be the measured ground state.", "starting_surface": "Mg₄₈O₄₈, over 140.8 Å². The slab was cut from the bulk crystal, with 3 planes, of which the lowest is held. Its back is bare and relaxed.", "search": "Basin hopping with short anneals, on the learned potentials PET-MAD-XS and PET-MAD-S (1.6), which have no spin, tried 4,837 structures, with the added atoms on the surface, in its bonds and beneath it. The lowest structures with other added elements were also tried here, first on a learned potential. The surface's own atoms could move, but none was added or lost. A structure didn't count if a molecule had come off (but for a hydride that hydrogen bonds hold), if two like added atoms had bonded, if one lay among the held atoms, or if it stood over 6 Å above the starting top. DFT calculated 3 of them and relaxed 3, with PET-MAD-S choosing the optimiser's steps. The lowest in this cell needn't be the real surface's form, nor one that it can reach.", "known_errors": "This surface's values haven't been checked against measurements. On elemental metals, r²SCAN+rVV10 overbound 14 measured adatoms by a mean 12% of their bonds (0.41 eV), and RPBE erred by 5%. Against nine measured enthalpies of reactions among main-group gases, the bare electronic energies were off by a mean 2% (0.16 eV) in r²SCAN+rVV10, 8% in RPBE, 5% in rev-vdW-DF2 and 2% in HSE06. Against four of tungsten's fluorides, which also lack spin–orbit coupling, r²SCAN+rVV10 overbound by a mean 7% (0.9 eV). Removal energies haven't been checked against measurements, and aren't etch rates. They can jump by several eV between coverages, with how well the hole heals. Of about 1,600 whose remaining atoms another calculation also reached, a fifth were over 10% lower with the rest in its lowest known form. RPBE's removal energies can be far below the others'. In one test each on Si, TiN and HfO₂, relaxing the slabs in RPBE at its own volume raised them by 1, 5 and 19% (up to 0.65 eV), which closed under a fifth of that difference. A second search, twice as hard and from another seed, ended over 0.05 eV a cell above or below the first in 3 of 78 plain overlayers, and in 33 of 76 rebuilt layers. Those 33 differed by a median 3% of the mean reaction energy (0.04 eV), and four by over 10%. On the same structures and one k-point, VASP differed from our DFT code by a mean 0.7% in both 173 reaction energies (0.01 eV) and 100 removal energies (0.03 eV).", "lowest_structure_in_r²SCAN+rVV10": "The added atoms lie on the surface, and break none of its back bonds. Still whole: 0 of the 1 HF.", "reaction_energies_eV (negative is downhill)": [{"reaction": "HF(g) → HF(surface, split or whole)", "mean_from_the_starting_surface": {"r²SCAN+rVV10": -1.14, "RPBE": -0.66, "rev-vdW-DF2": -0.97, "HSE06": -0.96}, "methods_on_its_sign": "they agree"}], "the_modified_layer": {"about": "All in r²SCAN+rVV10, as means over each group. For the surface's own atoms, two numbers are the values before and after the modification. Bonds are judged by distance. A back bond joins two of the starting surface's atoms, other than H and terminal groups, and counts as broken once it's 25% longer or another atom has gone into it. ICOHP (more negative for a stronger covalent bond, and not a bond energy) and the bond order ICOBI come from our DFT code's own, still provisional projection, and compare only between bonds of the same elements. Bader's charges are left out where their basins are in doubt. Löwdin's depend on the projection, and show only trends. An H on an anion can lie near enough to Mg to count as bonded to it, here and in the removals, which is only a contact.", "added_atoms": [{"atoms": "1 F, bonded to 1 Mg", "height_over_those_Å": 1.74, "Bader_charge_e": -0.86, "Löwdin_charge_e": -0.71, "F–Mg": {"length_Å": 1.939, "ICOHP_eV": -1.32, "ICOBI": 0.12}}, {"atoms": "1 H, bonded to 1 O", "height_over_those_Å": 0.93, "Bader_charge_e": 0.64, "Löwdin_charge_e": 0.36, "H–O": {"length_Å": 1.041, "ICOHP_eV": -8.46, "ICOBI": 0.63}}], "lowest_and_highest_added_atom_over_the_starting_top_Å": [1.0, 1.91], "mean_distance_to_the_nearest_like_added_atom_Å": {"H": 11.87, "F": 11.87}, "the_surface's_atoms": [{"atoms": "1 Mg, bonded to 1 F of the added atoms", "rise_Å": 0.21, "Bader_charge_e": [1.74, 1.75], "change_of_Löwdin_charge_e": 0.02, "back_bonds_an_atom": {"before": 5.0, "kept": 5.0}, "kept_back_bonds": {"to": "O", "length_Å": [2.095, 2.184], "ICOHP_eV": [-1.37, -1.16], "ICOBI": [0.161, 0.13]}}, {"atoms": "1 O, bonded to 1 H of the added atoms", "rise_Å": 0.07, "Bader_charge_e": [-1.74, -1.6], "change_of_Löwdin_charge_e": 0.25, "back_bonds_an_atom": {"before": 5.0, "kept": 5.0}, "kept_back_bonds": {"to": "Mg", "length_Å": [2.103, 2.203], "ICOHP_eV": [-1.44, -0.98], "ICOBI": [0.171, 0.105]}}], "broken_back_bonds_in_the_cell": 0}, "levels_eV": {"about": "The edges are the highest filled and lowest empty levels on the mesh, from the vacuum over the top face. The whole slab's are often states of its untreated back, so the upper half's take only levels with a third or more of their weight above about the starting slab's middle, and can jump by 1 eV or more as a level crosses that share. They are a thin slab's, which may be surface states, and aren't the bulk's ionisation energy or electron affinity.", "edges": {"r²SCAN+rVV10": {"before": {"whole_slab": [-5.46, -1.36], "upper_half": [-5.46, -1.36]}, "after": {"whole_slab": [-5.99, -1.81], "upper_half": [-5.99, -1.33]}}, "HSE06": {"before": {"whole_slab": [-6.11, -1.23], "upper_half": [-6.11, -1.23]}, "after": {"whole_slab": [-6.66, -1.7], "upper_half": [-6.66, -1.24]}}}, "rise_of_the_vacuum_level_over_the_held_atoms'_potential": {"r²SCAN+rVV10": 0.52, "RPBE": 0.52, "rev-vdW-DF2": 0.5, "HSE06": 0.55}}, "other_structures": {"others_that_r²SCAN+rVV10_relaxed_to_within_0.01_to_0.2_eV_a_cell": 0, "some_with_other_sites_or_bonds (which needn't be the next lowest)": [{"r²SCAN+rVV10_energy_above_this_one_eV_a_cell": 0.34, "added_atoms": "1 F bonded to 5 Mg; 1 H bonded to 1 O. Broken bonds of the surface's own: 3."}]}, "structure": {"about": "Relaxed in r²SCAN+rVV10, in Cartesian Å, and without its 32 deepest atoms.", "cell": [[11.866, 0.0, 0.0], [0.0, 11.866, 0.0], [0.0, 0.0, 24.0]], "added": ["F 3.45 3.46 8.15", "H 4.20 4.21 7.24"], "others": ["Mg 2.84 2.85 6.41", "O 4.53 4.54 6.31", "O 4.43 7.42 6.24", "O 7.40 4.44 6.24", "O 1.43 1.44 6.24", "O 7.41 7.42 6.24", "O 10.36 10.37 6.24", "O 7.40 10.38 6.24", "O 10.37 7.41 6.24", "O 1.46 10.37 6.24", "O 10.36 1.48 6.24", "O 1.46 7.42 6.23", "O 7.41 1.47 6.23", "O 4.43 10.37 6.23", "O 10.36 4.44 6.23", "O 1.45 4.46 6.21", "O 4.45 1.47 6.21", "Mg 11.84 11.85 6.20", "Mg 5.98 5.99 6.20", "Mg 5.96 2.90 6.20", "Mg 2.89 5.98 6.20", "Mg 8.89 8.90 6.20", "Mg 8.90 5.92 6.20", "Mg 11.85 8.89 6.20", "Mg 5.91 8.91 6.20", "Mg 8.88 11.86 6.20", "Mg 2.95 11.84 6.20", "Mg 11.83 2.96 6.20", "Mg 2.95 8.90 6.20", "Mg 8.89 2.96 6.20", "Mg 5.91 11.85 6.20", "Mg 11.84 5.92 6.20", "O 2.96 2.97 4.15", "Mg 1.47 4.43 4.14", "Mg 4.42 1.48 4.14", "O 5.91 2.97 4.14", "O 5.91 5.92 4.14", "O 2.96 5.92 4.13", "Mg 1.47 1.48 4.13", "Mg 4.43 7.41 4.12", "Mg 7.40 4.44 4.12", "O 5.92 8.89 4.12", "O 8.88 5.93 4.12", "Mg 1.46 10.38 4.12", "Mg 10.37 1.47 4.12", "O 11.84 2.96 4.12", "O 2.94 11.85 4.12", "Mg 7.40 10.38 4.12", "Mg 10.37 7.41 4.12", "O 8.88 8.89 4.12", "O 2.95 8.89 4.12", "O 8.88 2.96 4.12", "Mg 10.36 10.38 4.12", "O 11.84 11.86 4.12", "O 11.85 8.89 4.12", "O 8.88 11.86 4.12", "Mg 4.43 10.38 4.11", "Mg 10.37 4.44 4.11", "O 11.85 5.93 4.11", "O 5.92 11.86 4.11", "Mg 1.46 7.41 4.11", "Mg 7.40 1.47 4.11", "Mg 7.41 7.42 4.11", "Mg 4.42 4.43 4.10"]}, "run_times": ["r²SCAN+rVV10 relaxation of the starting surface in our DFT code, with other functionals' single points (96 atoms): 592 s on 16 vCPUs (AMD EPYC).", "r²SCAN+rVV10 relaxations of a gas in our DFT code, with other functionals' single points (2 atoms): 1,851 s on 8 vCPUs (AMD EPYC).", "relaxations with the treatment undone, on the learned potential PET-MAD-S (1.6): 36 s on 16 vCPUs (AMD EPYC).", "HSE06 single points in our DFT code, from r²SCAN+rVV10's states, 2 runs (96 to 98 atoms): 837 to 1,001 s each on 32 vCPUs (AMD EPYC 9755, Intel Xeon).", "basin hopping on the learned potentials PET-MAD-XS and PET-MAD-S (1.6), 2 runs (98 atoms): 967 to 1,092 s each on 16 vCPUs (AMD EPYC, Intel Xeon).", "r²SCAN+rVV10 relaxations of a coverage's candidates in our DFT code, with other functionals' single points (98 atoms): 1,490 s on 16 vCPUs (AMD EPYC 9755).", "relaxations with a learned potential, and not DFT (98 atoms): 1 s on one shared H100.", "a look for atoms to remove, on the learned potential PET-MAD-S (1.6): 2 s on 16 vCPUs (AMD EPYC)."]}